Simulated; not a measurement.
{"formula": "Sc2RhPd5", "space_group": "Pbam", "property": "relaxed structure and formation energy", "method": {"name": "r²SCAN", "program": "dft", "known_error": "On alloys and other crystals with few anions or none in our tests, it missed measured formation enthalpies by 0.05 eV per atom and volumes by 1.5% on average. Its competing phases and elements may have used any of our builds. Put on one zero, their energies agreed within 0.13 meV per atom in nine of ten, but about one magnetic run in fifty ended in another state."}, "notes": ["A learned potential took the relaxation's first steps, and DFT finished it. No distortion of lower symmetry was looked for, except any that an order of spins or orbitals brings, so the crystal may be unstable against one.", "The hull is built from a list of measured and predicted phases of these elements, in the same method. Most of those were relaxed by a learned potential and then loosely by DFT, which in a few left the potential's cell as it was.", "In our tests the cohesive energies of 22 transition metals missed by 0.4 eV per atom on average, and a compound carries its elements' errors in proportion.", "The states at the Fermi level are averaged over about 0.1 eV.", "A label such as Pd1 counts that element's sites, in the structure's order.", "The formation energy is relative to hcp Sc (ferromagnetic in r²SCAN, unlike the real metal; the moments lower that metal by about 40 meV per Sc atom), fcc Rh and fcc Pd (ferromagnetic in r²SCAN, unlike the real metal; the moments lower that metal by about 10 meV per Pd atom).", "Our list of phases has no other structure of this formula, so none was compared."], "structure": {"cell": {"a": 5.61, "b": 11.235, "c": 3.945}, "sites": [["Sc", "4g", 0.2432, 0.1217, 0], ["Rh", "2b", 0, 0, 0.5], ["Pd", "2d", 0, 0.5, 0.5], ["Pd", "4g", 0.249, 0.8752, 0], ["Pd", "4h", 0.0002, 0.2504, 0.5]], "relaxed_in": "r²SCAN", "before_relaxation": {"source": "a calculated one from the Alexandria database", "space_group": "Pbam", "cell": {"a": 5.67, "b": 11.344, "c": 3.961}, "sites": [["Sc", "4g", 0.2443, 0.1219, 0], ["Rh", "2b", 0, 0, 0.5], ["Pd", "2d", 0, 0.5, 0.5], ["Pd", "4g", 0.2487, 0.8753, 0], ["Pd", "4h", 0.0012, 0.2503, 0.5]]}}, "values": {"formation_energy_eV_per_atom": -0.794, "energy_above_hull_meV_per_atom": 37, "cohesive_energy_eV_per_atom": 5.04, "band_gap_eV": 0.0, "states_at_fermi_level_per_eV_per_atom": 0.8, "unenhanced_sommerfeld_coefficient_mJ_per_K2_per_mol_of_atoms": 1.89, "density_g_per_cm3": 9.68, "volume_Å3_per_atom": 15.54, "magnetic_order": "none", "dimensions_of_bonding": 3, "is_polar": false, "nearest_neighbours_Å": {"Sc–Pd": 2.76, "Sc–Rh": 2.76, "Pd–Pd": 2.8}, "neighbours": {"Sc": "2 Rh at 2.76 Å and 10 Pd at 2.76 to 2.85 Å [cuboctahedron]", "Rh": "4 Sc at 2.76 Å and 8 Pd (4 at 2.79 and 4 at 2.81 Å) [cuboctahedron]", "Pd1": "4 Sc at 2.80 Å, 6 Pd at 2.80 Å and 2 Rh at 2.81 Å [cuboctahedron]", "Pd2": "4 Sc (1 at 2.76, 1 at 2.77 and 2 at 2.85 Å), 2 Rh at 2.79 Å and 6 Pd at 2.80 Å [cuboctahedron]", "Pd3": "7 Pd (5 at 2.80 and 2 at 2.81 Å), 4 Sc (2 at 2.80 and 2 at 2.83 Å) and 1 Rh at 2.81 Å [cuboctahedron]"}, "shortest_distances_of_other_pairs_Å": {"Sc–Sc": 3.86, "Rh–Rh": 3.94}, "lowest_mixture_of_other_formulas": [{"formula": "ScPd3", "space_group": "Pm-3m", "share_of_atoms": 0.833, "formation_energy_eV_per_atom": -0.867, "structure_is_from": "the Materials Project"}, {"formula": "ScRh3", "space_group": "Pm-3m", "share_of_atoms": 0.167, "formation_energy_eV_per_atom": -0.646, "structure_is_from": "the Materials Project"}], "energy_above_that_mixture_meV_per_atom": 37}, "notes_on_the_results": {"notes": ["No lower state came from starting with parallel or opposed spins."]}, "run_times": {"relaxation_and_ground_state": ["The learned potential PET-MAD, first guess at the structure, which DFT may not use (16 atoms): 15 s on 4 vCPUs (AMD EPYC).", "r²SCAN single point, 5 runs (16 atoms): from 31 s (140 k-points, light settings) to 54 s (192 k-points, light settings) on 4 vCPUs (Intel Xeon), summing to 3.8 min.", "r²SCAN single point, 18 runs: from 14 s (16 atoms, 140 k-points, spin-polarised, light settings) to 69 s (32 atoms, 96 k-points, spin-polarised, light settings) on 16 vCPUs (Intel Xeon), summing to 7.4 min.", "r²SCAN relaxation (16 atoms, 180 k-points, 5 steps): 15 s on 16 vCPUs (Intel Xeon).", "r²SCAN single point with band energies (16 atoms, 180 k-points, bands at 179 k-points): 38 s on 16 vCPUs (Intel Xeon).", "Together these used 2.5 vCPU-hours."]}}